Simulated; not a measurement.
{"material": "amorphous Be₀.₉Lu₀.₁O₀.₆₄N₀.₂₇ on GaN", "family": "amorphous insulators on GaN and silicon carbide", "design": {"channel": "GaN", "host": "Be", "guest": "Lu", "share": 0.1, "nitrogen": 0.3}, "what": "one cell of amorphous Be₀.₉Lu₀.₁O₀.₆₄N₀.₂₇", "formula": "Be72Lu8N22O51", "method": "Quenched from the melt with the learned potential PET-MAD, which also gave the vibrations, and relaxed with its cell in r²SCAN (our DFT code). The gap with vibrations is from one snapshot, so its difference from the gap at rest is noisy. A gap is at Γ. It passes over one filled level for every 20 anions, and up to as many empty ones that are spread over fewer than ten atoms. The optical permittivity is from r²SCAN in VASP.", "check_against_measurements": {"summary": "Barriers for holes were compared with 18 photoemission values from three groups, mostly of simple oxides on GaN. A change of insulator within one group's values was 0.63 eV off, against 1.03 eV for predicting no change, but among the metal oxides alone it was hardly better than predicting no change. Barriers for electrons failed the same check (1.6 eV off, no better than no change), and oxynitrides, the interface's own dipole and the other properties are unchecked.", "properties": {"barrier for holes": {"bar": "missed, with an error in a change of 0.63 eV, where 0.5 was allowed and predicting no change gives 1.03", "least_change_taken_as_resolved": "0.65 eV"}}, "failed": {"barrier for electrons": "an error in a change of 1.63 eV, against a bar of 0.50 and 1.60 for predicting no change"}}, "known_limit": "Against 12 measured cases on GaN and SiC, ten of this method's conduction edges were within about 0.8 eV, as often high as low. MgO's was about 3 eV too low, and that of an oxide of Al and Ti 1.5 eV too high. So a change in the barrier for electrons between insulators was no better than predicting none.", "caveats": ["By our own rule, a cell is partly crystallised if its cations' strongest Bragg peak is over half a perfect crystal's. Glassy ones have 0.15 to 0.4 of it, and some lie between.", "The hybrid's gaps of these glasses can miss those of real films by about 2 eV either way. Silica's is 9.9 eV against a measured 8.9 (Afanas'ev and Stesmans, 2000), and MgO's barriers on GaN are 2.3 eV for holes and 0.1 for electrons, against a measured 1.2 and 2.8 (Supardan and colleagues, 2019)."], "quench_ps": 15.0, "partly_crystallised": false, "density_g_cm3": 3.701, "optical_permittivity_zz": 3.348, "gap_ev": {"r2scan": 4.139, "hse06": 5.083, "dielectric_dependent_pbe0": 6.234, "dielectric_dependent_pbe0_with_vibrations": 5.762}, "cations": {"Be": {"anions_around": 3.278, "median_bond_angstrom": 1.616}, "Lu": {"anions_around": 7.125, "median_bond_angstrom": 2.357}}, "largest_force_left_ev_angstrom": 0.024, "structure_from_learned_potential": {"lattice_angstrom": [[11.265, 0.0, 0.0], [0.0, 11.265, 0.0], [0.0, 0.0, 11.265]], "sites_fractional": [["Be", 0.767, 0.4401, 0.0306], ["O", 0.2104, 0.0864, 0.7729], ["Be", 0.7698, 0.0423, 0.1676], ["O", 0.3207, 0.0909, 0.9866], ["N", 0.0305, 0.8997, 0.4463], ["N", 0.1936, 0.0427, 0.295], ["Be", 0.5552, 0.0298, 0.7485], ["Be", 0.3231, 0.1287, 0.8474], ["O", 0.8568, 0.8141, 0.9015], ["O", 0.4549, 0.6334, 0.074], ["N", 0.8815, 0.792, 0.6355], ["Be", 0.1451, 0.5542, 0.9156], ["N", 0.5656, 0.0216, 0.6038], ["Be", 0.338, 0.088, 0.5477], ["Be", 0.2271, 0.2881, 0.5261], ["Be", 0.4241, 0.8303, 0.3888], ["O", 0.9456, 0.3736, 0.4054], ["O", 0.8914, 0.2362, 0.6065], ["Be", 0.9485, 0.9017, 0.6826], ["O", 0.3211, 0.2104, 0.5989], ["Be", 0.3034, 0.8249, 0.537], ["O", 0.2271, 0.878, 0.8137], ["N", 0.2268, 0.5185, 0.0447], ["O", 0.9935, 0.1409, 0.4165], ["N", 0.4888, 0.9127, 0.0474], ["Be", 0.8177, 0.3483, 0.6496], ["O", 0.2174, 0.6485, 0.8188], ["Be", 0.7864, 0.5152, 0.7815], ["Be", 0.6032, 0.3824, 0.718], ["Be", 0.3045, 0.9719, 0.7452], ["Lu", 0.099, 0.671, 0.1248], ["Lu", 0.6738, 0.8332, 0.5599], ["N", 0.2408, 0.2423, 0.139], ["O", 0.7133, 0.4003, 0.3389], ["O", 0.1205, 0.5185, 0.4351], ["Be", 0.9029, 0.496, 0.1902], ["O", 0.7895, 0.5787, 0.9868], ["Be", 0.6836, 0.1405, 0.3148], ["O", 0.8592, 0.1906, 0.8693], ["O", 0.025, 0.6358, 0.9583], ["N", 0.2783, 0.8335, 0.3897], ["Be", 0.0017, 0.4712, 0.7642], ["Be", 0.1654, 0.9216, 0.3851], ["Be", 0.27, 0.5325, 0.1843], ["Lu", 0.0256, 0.1895, 0.7652], ["O", 0.2415, 0.7297, 0.6215], ["N", 0.889, 0.975, 0.2504], ["O", 0.4191, 0.0865, 0.1992], ["Be", 0.042, 0.4488, 0.3445], ["Be", 0.3386, 0.0817, 0.3113], ["Be", 0.5878, 0.6545, 0.7019], ["O", 0.2219, 0.7883, 0.0301], ["N", 0.9934, 0.9879, 0.7754], ["O", 0.6719, 0.0449, 0.8183], ["Be", 0.3618, 0.5464, 0.9981], ["Be", 0.9748, 0.9309, 0.1393], ["O", 0.9935, 0.9831, 0.0156], ["Be", 0.1329, 0.9763, 0.8003], ["Be", 0.8205, 0.6882, 0.3404], ["Be", 0.1436, 0.1476, 0.1976], ["Be", 0.881, 0.2619, 0.1649], ["Lu", 0.0907, 0.3679, 0.055], ["Be", 0.9332, 0.6618, 0.6742], ["N", 0.8105, 0.5976, 0.2275], ["N", 0.6508, 0.0104, 0.2541], ["Be", 0.5328, 0.5589, 0.1561], ["Lu", 0.6641, 0.8894, 0.9438], ["O", 0.0384, 0.4917, 0.2138], ["N", 0.0437, 0.5683, 0.6454], ["N", 0.0057, 0.1852, 0.1634], ["Be", 0.7783, 0.2996, 0.8407], ["O", 0.8723, 0.4067, 0.7705], ["Be", 0.8158, 0.409, 0.4264], ["Be", 0.7583, 0.6511, 0.1062], ["N", 0.6484, 0.5171, 0.7423], ["O", 0.2561, 0.6621, 0.2343], ["O", 0.4664, 0.385, 0.6742], ["Be", 0.5255, 0.0034, 0.1674], ["N", 0.6466, 0.7634, 0.7813], ["N", 0.4447, 0.4778, 0.9014], ["Be", 0.1338, 0.4491, 0.5671], ["Be", 0.5927, 0.7134, 0.3202], ["Be", 0.415, 0.9908, 0.9563], ["Be", 0.4175, 0.3396, 0.9267], ["Be", 0.4175, 0.4103, 0.5439], ["O", 0.6999, 0.351, 0.9461], ["Be", 0.4517, 0.4997, 0.7628], ["Be", 0.3749, 0.2797, 0.7022], ["O", 0.7806, 0.4467, 0.5542], ["O", 0.4405, 0.6277, 0.7027], ["O", 0.4065, 0.0786, 0.4299], ["N", 0.3782, 0.6044, 0.4368], ["Be", 0.2166, 0.7744, 0.8987], ["Be", 0.5332, 0.1033, 0.4772], ["Be", 0.9484, 0.795, 0.5021], ["Be", 0.7766, 0.9378, 0.3424], ["Be", 0.4778, 0.5239, 0.3798], ["N", 0.472, 0.8116, 0.5234], ["Be", 0.32, 0.6838, 0.7236], ["Be", 0.7942, 0.7608, 0.7775], ["N", 0.7133, 0.7935, 0.3615], ["O", 0.6264, 0.4664, 0.1109], ["Be", 0.7624, 0.1019, 0.9089], ["Be", 0.0218, 0.593, 0.4966], ["O", 0.3214, 0.9622, 0.6068], ["O", 0.806, 0.9907, 0.4808], ["O", 0.2789, 0.4224, 0.5416], ["N", 0.4948, 0.8096, 0.2628], ["O", 0.2937, 0.4408, 0.2847], ["O", 0.8609, 0.6289, 0.7849], ["Lu", 0.5977, 0.6022, 0.9259], ["Be", 0.1287, 0.1395, 0.3805], ["N", 0.6354, 0.1938, 0.4379], ["Be", 0.6159, 0.8815, 0.2908], ["Be", 0.5207, 0.7814, 0.1141], ["Be", 0.3837, 0.1868, 0.1049], ["Be", 0.0079, 0.1199, 0.0317], ["O", 0.0528, 0.8347, 0.202], ["Be", 0.1501, 0.6565, 0.6896], ["O", 0.6146, 0.6389, 0.5551], ["O", 0.2045, 0.2543, 0.3879], ["O", 0.3602, 0.2584, 0.8322], ["O", 0.8723, 0.3876, 0.1064], ["Be", 0.9876, 0.8865, 0.3096], ["O", 0.0966, 0.3118, 0.5861], ["O", 0.4749, 0.2775, 0.0399], ["Be", 0.9819, 0.2688, 0.5013], ["O", 0.6958, 0.2853, 0.7148], ["O", 0.4281, 0.0155, 0.8142], ["O", 0.7553, 0.038, 0.029], ["Be", 0.9431, 0.0135, 0.454], ["Be", 0.695, 0.5045, 0.2551], ["Be", 0.4644, 0.6686, 0.5364], ["O", 0.5705, 0.579, 0.2878], ["Lu", 0.3006, 0.8652, 0.1818], ["Be", 0.6145, 0.3302, 0.4067], ["O", 0.9299, 0.673, 0.433], ["Be", 0.4582, 0.9342, 0.582], ["Lu", 0.7284, 0.1301, 0.595], ["O", 0.6547, 0.737, 0.0742], ["Be", 0.5888, 0.3517, 0.0306], ["Be", 0.897, 0.6628, 0.9206], ["Be", 0.2934, 0.6927, 0.3613], ["Be", 0.6848, 0.5308, 0.5974], ["Be", 0.2166, 0.1717, 0.0166], ["Be", 0.9434, 0.9264, 0.9003], ["O", 0.0975, 0.1934, 0.9511], ["O", 0.5043, 0.4046, 0.4409], ["O", 0.0868, 0.4336, 0.862], ["Be", 0.2733, 0.5009, 0.4187], ["Be", 0.2547, 0.3118, 0.269], ["O", 0.794, 0.1829, 0.2354], ["Be", 0.9267, 0.1194, 0.272]]}, "structure_after_r2scan": {"lattice_angstrom": [[11.159, -0.04, -0.078], [-0.04, 11.432, 0.122], [-0.078, 0.122, 11.16]], "sites_fractional": [["Be", 0.7597, 0.4415, 0.0327], ["O", 0.2038, 0.0852, 0.7654], ["Be", 0.768, 0.0439, 0.17], ["O", 0.3137, 0.0839, 0.9856], ["N", 0.0314, 0.9006, 0.4479], ["N", 0.1898, 0.0439, 0.2961], ["Be", 0.5509, 0.0324, 0.7469], ["Be", 0.3141, 0.1254, 0.8456], ["O", 0.8618, 0.8125, 0.9014], ["O", 0.4555, 0.6354, 0.0676], ["N", 0.8853, 0.7892, 0.6358], ["Be", 0.148, 0.5561, 0.9184], ["N", 0.5637, 0.0217, 0.6026], ["Be", 0.3385, 0.09, 0.5478], ["Be", 0.2294, 0.2879, 0.526], ["Be", 0.4249, 0.8291, 0.3836], ["O", 0.945, 0.3722, 0.4039], ["O", 0.8899, 0.2397, 0.6066], ["Be", 0.9468, 0.9024, 0.679], ["O", 0.3262, 0.2106, 0.5999], ["Be", 0.307, 0.8224, 0.535], ["O", 0.2166, 0.8787, 0.8096], ["N", 0.2306, 0.5162, 0.0457], ["O", 0.9928, 0.1413, 0.4193], ["N", 0.4903, 0.9113, 0.0425], ["Be", 0.8161, 0.3501, 0.6493], ["O", 0.2185, 0.6511, 0.8232], ["Be", 0.7891, 0.5136, 0.7859], ["Be", 0.6059, 0.3828, 0.7239], ["Be", 0.2984, 0.9712, 0.7407], ["Lu", 0.0959, 0.6723, 0.1282], ["Lu", 0.6745, 0.8363, 0.5647], ["N", 0.2448, 0.24, 0.1393], ["O", 0.7121, 0.399, 0.3357], ["O", 0.1221, 0.5162, 0.4346], ["Be", 0.9036, 0.4948, 0.1898], ["O", 0.7887, 0.5811, 0.9861], ["Be", 0.6825, 0.1412, 0.3152], ["O", 0.8585, 0.1928, 0.8787], ["O", 0.0279, 0.633, 0.9588], ["N", 0.2781, 0.8326, 0.3847], ["Be", 0.0046, 0.4725, 0.7634], ["Be", 0.1658, 0.9225, 0.3851], ["Be", 0.2696, 0.5325, 0.1861], ["Lu", 0.0245, 0.1918, 0.7627], ["O", 0.2524, 0.7261, 0.6238], ["N", 0.8892, 0.9803, 0.253], ["O", 0.4143, 0.071, 0.1969], ["Be", 0.0436, 0.4462, 0.3443], ["Be", 0.3356, 0.0771, 0.3104], ["Be", 0.5882, 0.6528, 0.7014], ["O", 0.2176, 0.7921, 0.0303], ["N", 0.984, 0.9929, 0.7709], ["O", 0.6708, 0.0482, 0.8161], ["Be", 0.3667, 0.5376, 0.0018], ["Be", 0.9686, 0.9338, 0.1384], ["O", 0.9914, 0.9889, 0.0148], ["Be", 0.1249, 0.9773, 0.7939], ["Be", 0.8242, 0.688, 0.3399], ["Be", 0.1412, 0.1492, 0.1968], ["Be", 0.8771, 0.2644, 0.1628], ["Lu", 0.0921, 0.3693, 0.0522], ["Be", 0.9364, 0.6594, 0.6733], ["N", 0.8132, 0.5969, 0.2283], ["N", 0.6499, 0.0092, 0.2591], ["Be", 0.5339, 0.5618, 0.1533], ["Lu", 0.6675, 0.8886, 0.9392], ["O", 0.0405, 0.4895, 0.2128], ["N", 0.0476, 0.5675, 0.6443], ["N", 0.0034, 0.1896, 0.161], ["Be", 0.7788, 0.3019, 0.845], ["O", 0.8751, 0.407, 0.7705], ["Be", 0.815, 0.4095, 0.4252], ["Be", 0.7607, 0.652, 0.1053], ["N", 0.6505, 0.517, 0.7426], ["O", 0.2538, 0.6584, 0.2352], ["O", 0.4651, 0.3853, 0.6845], ["Be", 0.5275, 0.9987, 0.1659], ["N", 0.6526, 0.7644, 0.774], ["N", 0.4591, 0.4591, 0.9195], ["Be", 0.1367, 0.447, 0.568], ["Be", 0.5977, 0.7126, 0.3139], ["Be", 0.4132, 0.9915, 0.9534], ["Be", 0.4091, 0.3264, 0.935], ["Be", 0.4209, 0.4122, 0.5505], ["O", 0.697, 0.3574, 0.9424], ["Be", 0.459, 0.4924, 0.7789], ["Be", 0.3719, 0.2803, 0.7066], ["O", 0.7791, 0.4494, 0.5518], ["O", 0.4484, 0.6265, 0.742], ["O", 0.4047, 0.0826, 0.4287], ["N", 0.3805, 0.6037, 0.4362], ["Be", 0.2112, 0.7757, 0.8978], ["Be", 0.5334, 0.1042, 0.4756], ["Be", 0.9519, 0.7944, 0.503], ["Be", 0.7762, 0.9394, 0.3442], ["Be", 0.4801, 0.5231, 0.3803], ["N", 0.4711, 0.8142, 0.5219], ["Be", 0.3267, 0.6814, 0.7327], ["Be", 0.8016, 0.7595, 0.7739], ["N", 0.7171, 0.7924, 0.3605], ["O", 0.6261, 0.4715, 0.1096], ["Be", 0.7591, 0.1035, 0.9122], ["Be", 0.0266, 0.5934, 0.495], ["O", 0.3184, 0.9621, 0.6023], ["O", 0.8056, 0.9901, 0.4855], ["O", 0.2817, 0.4209, 0.5426], ["N", 0.4959, 0.8072, 0.2593], ["O", 0.298, 0.439, 0.2858], ["O", 0.8641, 0.6269, 0.7845], ["Lu", 0.5982, 0.6103, 0.923], ["Be", 0.1276, 0.1402, 0.3815], ["N", 0.6357, 0.1951, 0.4378], ["Be", 0.6174, 0.8792, 0.2908], ["Be", 0.5212, 0.7817, 0.1107], ["Be", 0.3858, 0.1807, 0.1081], ["Be", 0.0012, 0.1259, 0.027], ["O", 0.0376, 0.83, 0.1998], ["Be", 0.156, 0.6546, 0.6893], ["O", 0.6092, 0.639, 0.5553], ["O", 0.204, 0.2544, 0.3878], ["O", 0.3458, 0.2568, 0.8362], ["O", 0.8688, 0.3899, 0.1073], ["Be", 0.9857, 0.8874, 0.3102], ["O", 0.0987, 0.3106, 0.588], ["O", 0.4775, 0.2659, 0.0426], ["Be", 0.9816, 0.2685, 0.501], ["O", 0.6967, 0.2863, 0.7151], ["O", 0.4227, 0.0179, 0.8111], ["O", 0.7521, 0.034, 0.0309], ["Be", 0.9429, 0.0129, 0.4519], ["Be", 0.6947, 0.504, 0.2519], ["Be", 0.4725, 0.6746, 0.5188], ["O", 0.5717, 0.5798, 0.2868], ["Lu", 0.3029, 0.8727, 0.1754], ["Be", 0.6146, 0.3304, 0.4075], ["O", 0.9355, 0.6755, 0.4331], ["Be", 0.4557, 0.9362, 0.5761], ["Lu", 0.7291, 0.1296, 0.5995], ["O", 0.6571, 0.7385, 0.0728], ["Be", 0.5713, 0.3693, 0.013], ["Be", 0.8994, 0.661, 0.9206], ["Be", 0.2935, 0.6924, 0.3599], ["Be", 0.682, 0.5304, 0.596], ["Be", 0.2162, 0.1718, 0.0158], ["Be", 0.943, 0.9282, 0.8998], ["O", 0.097, 0.1966, 0.9482], ["O", 0.5092, 0.4076, 0.4486], ["O", 0.0908, 0.4373, 0.8629], ["Be", 0.2756, 0.5, 0.4175], ["Be", 0.2595, 0.3109, 0.2691], ["O", 0.791, 0.1826, 0.2333], ["Be", 0.9257, 0.1224, 0.2707]]}, "run_times": ["r²SCAN and HSE06 on the channel's crystal in our DFT code (4 atoms): 11 s on 16 vCPUs (Intel Xeon).", "melt, quench and vibrations of the glass with PET-MAD, 6 runs (153 atoms): 3,536 to 4,282 s each on 4 vCPUs (AMD EPYC).", "r²SCAN relaxation of the glass in our DFT code, 6 runs (153 atoms): 124 to 313 s each on 16 vCPUs (AMD EPYC, Intel Xeon).", "levels of the glass in our DFT code, once with HSE06 and twice with dielectric-dependent PBE0, 6 runs (153 atoms): 223 to 587 s each on 16 vCPUs (AMD EPYC).", "melt and quench of the insulator on the channel with PET-MAD, 10 runs (329 atoms): 925 to 2,318 s each on 16 vCPUs (AMD EPYC, Intel Xeon).", "r²SCAN relaxation of the stack in our DFT code, 10 runs (419 atoms): 372 to 817 s each on 16 vCPUs (AMD EPYC)."]}